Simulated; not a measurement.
{"formula": "Ho3ReO7", "space_group": "C222_1", "property": "orbital make-up of the electronic states", "method": {"name": "r²SCAN, with Löwdin's projections of the states", "program": "our DFT code", "known_error": "In our tests on 61 crystals, our DFT code and VASP agreed within 0.05 eV on a centre and 1 point on a share nine times in ten, but another choice of orbitals often changes a share by 10 to 60% of itself, and typically moves a centre by 0.1 eV, or by 0.3 for an early metal's d and 0.7 for a metal's p."}, "notes": ["Our DFT code projects the states on free atoms' orbitals, made orthogonal by Löwdin's method, and our own script averages over energy, so counts and shares are approximate.", "A shell's centre is the mean energy of the middle 80% of its filled states, over all its element's atoms, and its marks are the means around their 10% and 90% points. Its count includes its share of the bonds, so a formally empty shell has one too.", "What a shell has below the lowest energy that is counted, as in the 2s bands of N, O and F, is left out, so its count can be short.", "Energies are from the valence-band top, and states are counted down to −12 eV. A shell may have gaps between its marks, so its centre is a mean and needn't be a level. Weight in a distant band can pull a mark far out, and the centre too.", "The shares of the highest filled and the lowest empty state are means over any states that are degenerate with them. Those within 0.3 eV can differ, since a flatter band nearby can outweigh that state.", "The rest of the states lies in shells that aren't named, such as most elements' outer s, or in no orbital, as between the atoms. Most metals' empty p shells aren't projected on, so their neighbours' counts and shares take in part of that weight.", "The d shell of Ho is wide enough to take in part of the neighbours' states, so its weight in the filled states can be too high.", "These states are calculated without spin–orbit coupling, which would split Re 5d.", "The remaining notes are on the crystal's structure and ground state.", "Ho is calculated as trivalent, with its 4f electrons held in the core, so their moment and levels are left out. Its PAW file is pslibrary's, regenerated with an added f projector that was set by agreement with VASP.", "r²SCAN can choose the wrong magnetic order, or give one to a crystal that really has none."], "caution": "The crystal's structure or ground state is in some doubt; see the notes after the results.", "values": {"filled_shells": {"Ho 5d": {"electrons_per_atom": 1.2, "centre_eV": -4.54, "lower_mark_eV": -6.7, "upper_mark_eV": -2.9}, "Re 5d": {"electrons_per_atom": 4.3, "centre_eV": -4.76, "lower_mark_eV": -7.4, "upper_mark_eV": -0.2}, "O 2p": {"electrons_per_atom": 4.9, "centre_eV": -4.19, "lower_mark_eV": -6.7, "upper_mark_eV": -2.6}}, "shares_within_0.3_eV_of_the_valence_band_top_percent": {"Re 5d": 61, "O 2p": 33, "Ho 5d": 4, "the rest": 3}, "shares_within_0.3_eV_of_the_conduction_band_bottom_percent": {"Re 5d": 60, "O 2p": 30, "Ho 5d": 7, "the rest": 3}, "shares_of_the_highest_filled_state_percent": {"Re 5d": 58, "O 2p": 37, "Ho 5d": 2, "the rest": 3}, "shares_of_the_lowest_empty_state_percent": {"Re 5d": 64, "O 2p": 23, "Ho 5d": 10, "the rest": 3}}, "structure": {"cell": {"a": 7.448, "b": 10.408, "c": 7.343}, "sites": [["Ho", "4a", 0.04, 0, 0], ["Ho", "8c", 0.2315, 0.2679, 0.7575], ["Re", "4a", 0.5023, 0, 0], ["O", "4b", 0, 0.1303, 0.25], ["O", "4b", 0, 0.5754, 0.25], ["O", "4b", 0, 0.8634, 0.25], ["O", "8c", 0.1749, 0.3698, 0.0392], ["O", "8c", 0.2041, 0.3777, 0.4761]], "relaxed_in": "r²SCAN", "starting_structure": "a calculated one from the Materials Project"}, "ground_state": {"method": "r²SCAN", "program": "our DFT code", "energy_above_hull_meV_per_atom": 27, "magnetic_order_without_4f_moments": "antiferromagnetic"}, "notes_on_the_results": {"notes": ["The remaining notes are on the crystal's structure and ground state.", "Without a U, the gap in r²SCAN of a compound with moments on an open d shell can be several times too narrow.", "The ground state leaves out spin–orbit coupling, which is strong on Re, and can change or remove the moments, and with them the order and any gap."]}, "run_times": {"this_property": ["Our DFT code, r²SCAN single point with density of states (22 atoms, 100 k-points, 648-point k-mesh for the density of states, spin-polarised): 3.6 min on 16 vCPUs (AMD EPYC)."]}}